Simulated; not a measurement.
{"formula": "Ba4OBr6", "space_group": "P6_3mc", "property": "orbital make-up of the electronic states", "method": {"name": "r²SCAN+rVV10, with Löwdin's projections of the states", "program": "our DFT code", "known_error": "In our tests on 61 crystals, our DFT code and VASP agreed within 0.05 eV on a centre and 1 point on a share nine times in ten, but another choice of orbitals often changes a share by 10 to 60% of itself, and typically moves a centre by 0.1 eV, or by 0.3 for an early metal's d and 0.7 for a metal's p."}, "notes": ["Our DFT code projects the states on free atoms' orbitals, made orthogonal by Löwdin's method, and our own script averages over energy, so counts and shares are approximate.", "A shell's centre is the mean energy of the middle 80% of its filled states, over all its element's atoms, and its marks are the means around their 10% and 90% points. Its count includes its share of the bonds, so a formally empty shell has one too.", "What a shell has below the lowest energy that is counted, as in the 2s bands of N, O and F, is left out, so its count can be short.", "Energies are from the valence-band top, and states are counted down to −12 eV, or −17 for Ba 5p. A shell may have gaps between its marks, so its centre is a mean and needn't be a level. Weight in a distant band can pull a mark far out, and the centre too.", "The shares of the highest filled and the lowest empty state are means over any states that are degenerate with them. Those within 0.3 eV can differ, since a flatter band nearby can outweigh that state.", "The rest of the states lies in shells that aren't named, such as most elements' outer s, or in no orbital, as between the atoms. At the lowest empty state it is so large that the named shells are a poor description. Most metals' empty p shells aren't projected on, so their neighbours' counts and shares take in part of that weight.", "The empty d shell of Ba is projected on for the shares, and not for the counts.", "The d shell of Ba is wide enough to take in part of the neighbours' states, so its weight in the filled states can be too high.", "These states are calculated without spin–orbit coupling, which would split Ba 5p and Br 4p.", "The remaining notes are on the crystal's structure and ground state.", "The gap of a halide in r²SCAN+rVV10 is typically 25 to 35% too narrow, by our tests."], "values": {"filled_shells": {"Ba 5p": {"electrons_per_atom": 6.0, "centre_eV": -11.0, "lower_mark_eV": -11.4, "upper_mark_eV": -10.5}, "O 2p": {"electrons_per_atom": 5.5, "centre_eV": -0.22, "lower_mark_eV": -1.8, "upper_mark_eV": 0.0}, "Br 4p": {"electrons_per_atom": 5.8, "centre_eV": -1.46, "lower_mark_eV": -2.3, "upper_mark_eV": -0.7}}, "shares_within_0.3_eV_of_the_valence_band_top_percent": {"O 2p": 70, "Br 4p": 16, "Ba 5d": 9, "the rest": 5}, "shares_within_0.3_eV_of_the_conduction_band_bottom_percent": {"Ba 5d": 79, "Br 4p": 3, "the rest": 18}, "shares_of_the_highest_filled_state_percent": {"O 2p": 66, "Br 4p": 22, "Ba 5d": 7, "the rest": 5}, "shares_of_the_lowest_empty_state_percent": {"Ba 5d": 6, "Br 4p": 1, "the rest": 93}}, "structure": {"cell": {"a": 10.326, "c": 7.861}, "sites": [["Ba", "2b", "1/3", "2/3", 0], ["Ba", "6c", 0.1989, 0.8011, 0.4179], ["O", "2b", "1/3", "2/3", 0.3189], ["Br", "6c", 0.1413, 0.8587, 0.0228], ["Br", "6c", 0.4703, 0.5297, 0.7106]], "relaxed_in": "r²SCAN+rVV10", "starting_structure": "a calculated one from the Materials Project"}, "ground_state": {"method": "r²SCAN+rVV10", "program": "our DFT code", "energy_above_hull_meV_per_atom": 0, "magnetic_order": "none"}, "notes_on_the_results": {"notes": ["The highest energy at which Ba 5p holds most of the states is −10.14 eV, and the next band begins 7.50 eV above that."]}, "run_times": {"this_property": ["Our DFT code, r²SCAN+rVV10 single point with density of states, 2 runs (22 atoms, 36 k-points, 7×7×7 k-mesh for the density of states): 57 to 76 s each on 16 vCPUs (AMD EPYC).", "Of these, the runs added for the analysis of the shells (methods run: r²SCAN+rVV10) used 15 vCPU-minutes.", "Of these, the runs added for the analysis of the band edges (methods run: r²SCAN+rVV10) used 20 vCPU-minutes.", "A calculation may also rest on runs that weren't added for it."]}}